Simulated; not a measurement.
{"formula": "MoAl3", "space_group": "C2/m", "property": "relaxed structure and formation energy", "method": {"name": "r²SCAN", "program": "our DFT code", "known_error": "On alloys and other crystals with few anions or none in our tests, it missed measured formation enthalpies by 0.05 eV per atom and volumes by 1.5% on average. Its competing phases and elements may have used any of our builds. Put on one zero, their energies agreed within 0.13 meV per atom in nine of ten, but about one magnetic run in fifty ended in another state."}, "notes": ["A learned potential took the relaxation's first steps, and DFT finished it. No distortion of lower symmetry was looked for, except any that an order of spins or orbitals brings, so the crystal may be unstable against one.", "The hull is built from a list of measured and predicted phases of these elements, in the same method. Most of those were relaxed by a learned potential and then loosely by DFT, which in a few left the potential's cell as it was.", "In our tests the cohesive energies of 22 transition metals missed by 0.4 eV per atom on average, and a compound carries its elements' errors in proportion.", "A label such as Mo1 counts that element's sites, in the structure's order.", "The formation energy is relative to bcc Mo and fcc Al."], "caution": "Some of these results are doubtful; see the notes after them.", "values": {"formation_energy_eV_per_atom": -0.355, "energy_above_hull_meV_per_atom": 0, "cohesive_energy_eV_per_atom": 4.46, "band_gap_eV": 0.0, "states_at_fermi_level_per_eV_per_atom": 0.02, "unenhanced_sommerfeld_coefficient_mJ_per_K2_per_mol_of_atoms": 0.06, "density_g_per_cm3": 4.91, "volume_Å3_per_atom": 14.97, "magnetic_order": "none", "dimensions_of_bonding": 3, "is_polar": false, "nearest_neighbours_Å": {"Mo–Al": 2.56, "Al–Al": 2.64}, "neighbours": {"Mo1": "11 Al at 2.56 to 2.81 Å", "Mo2": "12 Al at 2.60 to 2.97 Å [cuboctahedron]", "Al1": "9 Al (8 at 2.69 to 2.86 and 1 at 3.28 Å) and 3 Mo (2 at 2.74 and 1 at 2.78 Å)", "Al2 and Al3": "8 Al at 2.65 to 2.87 Å and 4 Mo at 2.72 to 2.83 Å [cuboctahedron]", "Al4": "4 Mo (2 at 2.56 and 2 at 2.60 Å) and 8 Al at 2.76 to 2.93 Å [cuboctahedron]", "Al5": "9 Al at 2.67 to 3.11 Å and 3 Mo (2 at 2.72 and 1 at 2.97 Å) [cuboctahedron]", "Al6": "7 Al at 2.64 to 3.11 Å and 5 Mo (4 at 2.81 and 1 at 2.97 Å) [cuboctahedron]"}, "shortest_distances_of_other_pairs_Å": {"Mo–Mo": 3.42}, "lowest_mixture_of_other_formulas": [{"formula": "Mo3Al8", "space_group": "C2/m", "share_of_atoms": 0.786, "formation_energy_eV_per_atom": -0.372, "structure_is_from": "the Materials Project"}, {"formula": "MoAl5", "space_group": "P6_322", "share_of_atoms": 0.214, "formation_energy_eV_per_atom": -0.266, "structure_is_from": "the Materials Project"}], "energy_above_that_mixture_meV_per_atom": -5}, "measured": ["Measured at an unlisted temperature, in space group Cm: a = 16.396 Å, b = 3.594 Å, c = 8.386 Å and β = 101.88° (Metallurgical Transactions A: Physical Metallurgy and Materials Science 22, 1729, 1991; COD 1522870). The relaxed volume is 0.9% smaller. The relaxed crystal is more symmetric than the measured one: its cell's shape differs by strains of up to 0.3%, and its atoms are displaced by up to 0.17 Å.", "Measured on MoAl3 (phase not stated): band gap 0 eV (metallic, no gap).", "Measured on Al3Mo (Cm): volume 15.11 Å³/atom (diffraction)."], "structure": {"cell": {"a": 16.374, "b": 3.585, "c": 8.345, "beta": 102.07}, "sites": [["Mo", "4i", 0.0734, 0, 0.1788], ["Mo", "4i", 0.3048, 0, 0.272], ["Al", "4i", 0.0655, 0, 0.6776], ["Al", "4i", 0.1875, 0, 0.9698], ["Al", "4i", 0.1889, 0, 0.4798], ["Al", "4i", 0.3124, 0, 0.7795], ["Al", "4i", 0.4343, 0, 0.5798], ["Al", "4i", 0.4401, 0, 0.0842]], "relaxed_in": "r²SCAN", "before_relaxation": {"source": "a calculated one from the Alexandria database", "space_group": "C2/m", "cell": {"a": 16.442, "b": 3.608, "c": 8.402, "beta": 101.88}, "sites": [["Mo", "4i", 0.0731, 0, 0.1796], ["Mo", "4i", 0.3048, 0, 0.2716], ["Al", "4i", 0.0657, 0, 0.6802], ["Al", "4i", 0.1877, 0, 0.9706], ["Al", "4i", 0.1889, 0, 0.4802], ["Al", "4i", 0.3126, 0, 0.7792], ["Al", "4i", 0.4342, 0, 0.5783], ["Al", "4i", 0.4398, 0, 0.083]]}}, "notes_on_the_results": {"notes": ["The states at the Fermi level are averaged over about 0.1 eV. Its bands overlap so little that this average may be what gives it most of them, so they and the Sommerfeld coefficient are only rough.", "An estimate puts this formula's other structure higher. It rests on a stored DFT result in VASP's r²SCAN, shifted by a fit to the scale of our DFT code's r²SCAN. Only the shift depends on a structure that a learned potential relaxed. The nearest is in space group I4/mmm, and is estimated to lie about 45 meV per atom higher.", "The relaxed crystal is itself among the listed phases, one from the Materials Project, and the Materials Project or the COD lists a sample in its space group.", "No moments survive from a start with parallel spins.", "It has no gap, as the valence and conduction bands overlap, by at least 0.07 eV.", "Its bands, in r²SCAN, touch or overlap only slightly, and that functional can close a real gap."]}, "run_times": {"relaxation_and_ground_state": ["The learned potential PET-MAD, first guess at the structure, which DFT may not use (16 atoms): 11 s on 4 vCPUs (AMD EPYC).", "Our DFT code, r²SCAN single point (16 atoms, 60 k-points, spin-polarised): 13 s on 4 vCPUs (AMD EPYC).", "Our DFT code, r²SCAN single point, 3 runs (16 atoms): from 6 s (160 k-points, light settings) to 10 s (450 k-points) on 16 vCPUs (AMD EPYC), summing to 24 s.", "Our DFT code, r²SCAN relaxation (16 atoms, 192 k-points, 6 steps): 10 s on 16 vCPUs (Intel Xeon).", "Our DFT code, r²SCAN single point with band energies, 3 runs (16 atoms, 192 k-points): from 8 s (bands at 15 k-points) to 12 s (bands at 282 k-points) on 16 vCPUs, summing to 29 s.", "Together these used 18 vCPU-minutes."]}}